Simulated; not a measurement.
{"molecule": "Al(nPr)Cl", "what": "The cross section and rate for the ionisation of chloro(propyl)aluminium by electrons, with its polarisability, in the gas", "formula": "C3H7AlCl", "ligands": {"nPr": "propyl"}, "about": "Each species is calculated as one molecule in vacuum, in its lowest form found. Molecules are chosen to fill series, and some have never been made.", "series": ["The ions of AlClX, in the gas", "The ions of Al(nPr)X, in the gas"], "method": {"structure": "The lowest form found of the neutral, a doublet, from starts that the learned potential OrbMol-v2 proposed. It was relaxed in ωB97X-D3(BJ), in PySCF.", "cross_section": "The binary-encounter-Bethe (BEB) model of Kim and Rudd (Phys. Rev. A 50, 3954), a formula with no fitted constant, on the binding and kinetic energies of Hartree–Fock orbitals from PySCF 2.15.1. Those are in def2-TZVP. The level with the largest share (96%) of the orbital that ωB97X-D3(BJ)'s ion lacks is moved to ωB97M-V's vertical ionisation energy, as is any that lies above that, and the others keep Hartree–Fock's energies, which are often too deep. The rates depend strongly on those levels, so they're rougher than the peak. It's the total over all the ions that a collision gives, but leaves out excitation followed by autoionisation. Orbitals of like energies are listed together. Atoms beyond Ne have that basis uncontracted, and SBKJC core potentials, after Huo and Kim (Chem. Phys. Lett. 319, 576). Ionisation from those cores is left out.", "on_G₀W₀'s_levels": "The same sum, on ωB97X-D3(BJ)'s orbitals in that basis, with their binding energies from PySCF's G₀W₀ (density-fitted, by analytic continuation), and with no level moved. Each estimates a band of the photoelectron spectrum, without spin–orbit coupling, though beyond about 20 eV a real band often breaks up into satellites. Levels that DFT puts deeper than 40 eV only keep DFT's energies, and are marked so. A level's make-up is Löwdin's, in the free atoms' orbitals. Each spin has levels of its own, which only roughly stand for the ion's multiplets.", "dipole_and_polarisability": "ωB97M-V without its VV10 term, in PySCF, with all electrons in x2c-TZVPPall and diffuse functions. The polarisability is the electronic part alone, from the dipole in small static fields."}, "checks_against_measurements": ["On 13 measured peak cross sections of main-group molecules (etchants, CO2 and halides of Si, Ga, Ge and Sn), BEB on Hartree–Fock's levels is off by a mean of 1.54 Å² (20.6%), and it misses the limits that were set beforehand (20% in values, 50% in their differences, and 85% of those with the right sign). Its mean signed error is -9.8%, and its largest is 3.71 Å². Its differences between related molecules are 38% off, and 10 of the 11 that are clearly not zero have the right sign. On those 13, BEB on G₀W₀'s levels is off by 22.7%, and misses the limits too. On 7 more (alcohols, oxides of nitrogen and C2H2), which are too few to judge, the two are off by 12.5% and 20.6%, or 16.1% and 19.5% with a rough value for SiMe4.", "The rates, and the cross sections away from the peak, aren't checked.", "On 240 measured photoelectron bands up to 20 eV, of 50 small closed-shell molecules with no metal (matched in order), G₀W₀ is off by a mean of 0.24 eV (1.6%) and at most 1.0 eV, which passes the limit of 3% that was set beforehand. On 58 measured first bands of closed shells, many with heavy atoms, G₀W₀ is off by a mean of 0.15 eV (1.3%) and at most 0.5 eV, which passes the limit of 3% that was set beforehand. Radicals' aren't checked.", "On 16 measured polarisabilities (of hydrides, halides, three metallocenes and OsO4), ωB97M-V is off by a mean of 0.31 Å³ (3.6%), which passes the limit of 6% that was set beforehand, as do its trends. It had no case like this one, so this counts as unchecked."], "vertical_ionisation_energy_eV": {"ωB97M-V": 7.43, "PBE0-D3(BJ)": 7.59, "r²SCAN-D4": 7.59, "B2GP-PLYP-D3(BJ)": 7.51, "CCSD(T)": 7.54}, "Hartree–Fock_orbitals_[binding_eV,kinetic_eV,electrons]": [[8.3, 16.1, 1, "moved to the ionisation energy"], [10.8, 24.7, 1], [11.7, 24.8, 1], [12.4, 22.4, 4], [13.1, 30.9, 3], [13.2, 33.1, 1], [14.0, 27.3, 2], [14.5, 21.3, 1], [15.0, 21.0, 1], [15.1, 26.8, 2], [16.5, 25.2, 2], [17.2, 22.6, 2], [21.7, 32.8, 2], [25.1, 34.6, 2], [28.7, 29.4, 2], [29.0, 19.2, 2], [305.3, 435.9, 6]], "BEB_cross_section_Å²": {"8 eV": 0.113, "10 eV": 0.515, "12 eV": 0.94, "15 eV": 2.49, "20 eV": 5.93, "30 eV": 10.5, "50 eV": 14.0, "70 eV": 14.5, "100 eV": 13.8, "200 eV": 10.6, "500 eV": 6.04, "1000 eV": 3.62}, "its_peak": {"eV": 68, "Å²": 14.5}, "BEB_rate_coefficient_for_Maxwellian_electrons_m³_per_s": {"kT = 2 eV": {"value": 6.6e-16, "with_the_methods'_highest_and_lowest_ionisation_energies": [6e-16, 6.6e-16]}, "kT = 3 eV": {"value": 4e-15, "with_the_methods'_highest_and_lowest_ionisation_energies": [3.8e-15, 4e-15]}, "kT = 5 eV": {"value": 2.2e-14, "with_the_methods'_highest_and_lowest_ionisation_energies": [2.2e-14, 2.2e-14]}, "kT = 10 eV": {"value": 1.1e-13, "with_the_methods'_highest_and_lowest_ionisation_energies": [1.1e-13, 1.1e-13]}}, "on_G₀W₀'s_levels": {"G₀W₀_levels_[binding_eV,kinetic_eV,electrons,make-up]": [[7.9, 17.1, 1, "38% Al 3p, 30% Al 3s"], [10.4, 25.3, 1, "52% C 2p"], [11.1, 25.2, 1, "44% C 2p, 22% Cl 3p"], [11.8, 22.6, 4, "90% Cl 3p"], [12.4, 30.0, 2, "56% C 2p, 38% H 1s"], [12.4, 33.8, 2, "74% C 2p, 23% H 1s"], [13.2, 28.0, 2, "53% C 2p, 30% H 1s"], [13.8, 20.9, 1, "58% Cl 3p"], [14.1, 24.0, 2, "42% C 2p, 27% Cl 3p"], [14.2, 28.2, 1, "66% C 2p, 30% H 1s"], [15.5, 25.6, 2, "68% C 2p, 26% H 1s"], [16.0, 22.7, 2, "65% C 2p, 24% H 1s"], [19.6, 33.6, 2, "35% H 1s, 33% C 2s"], [22.2, 35.5, 2, "49% C 2s, 30% H 1s"], [24.7, 18.0, 2, "68% Cl 3s"], [24.8, 31.4, 2, "50% C 2s"], [279.4, 435.5, 6, "99% C 1s", "DFT's"]], "BEB_cross_section_Å²": {"8 eV": 0.0162, "10 eV": 0.354, "12 eV": 0.867, "15 eV": 2.9, "20 eV": 6.73, "30 eV": 11.8, "50 eV": 15.4, "70 eV": 15.8, "100 eV": 15.0, "200 eV": 11.4, "500 eV": 6.5, "1000 eV": 3.89}, "its_peak": {"eV": 66, "Å²": 15.9}, "BEB_rate_coefficient_for_Maxwellian_electrons_m³_per_s": {"kT = 2 eV": 5.9e-16, "kT = 3 eV": 4.1e-15, "kT = 5 eV": 2.5e-14, "kT = 10 eV": 1.2e-13}, "agreement": "Its first level, at 7.90 eV, is 6% above ωB97M-V's vertical ionisation energy. Its peak is 10% above that on Hartree–Fock's levels, and its rate at kT = 3 eV is 3% above theirs."}, "in_ωB97M-V": {"dipole_moment_D": 2.18, "mean_polarisability_Å³": 13.2}, "atoms_in_ωB97X-D3(BJ)_Å": "Al 0.000 0.000 0.000; C -3.256 -0.093 -0.355; C -2.532 1.153 -0.860; C -1.132 0.828 -1.395; H -4.269 0.137 -0.018; H -3.324 -0.852 -1.140; H -2.728 -0.538 0.498; H -2.455 1.880 -0.046; H -3.131 1.627 -1.646; H -1.191 0.166 -2.266; H -0.614 1.736 -1.728; Cl -0.206 0.866 1.929", "run_times": ["ωB97X-D3(BJ) relaxations of a neutral species, with its vibrations, and its single points in four functionals and with spin–orbit coupling, and its ions at that structure, its Hartree–Fock orbitals and its dipole in small fields, in PySCF (12 atoms): 1,019 s on 4 vCPUs (Intel Xeon).", "ωB97X-D3(BJ) single points of a neutral and its cation, with the neutral's Hartree–Fock orbitals and G0W0 levels, in PySCF (12 atoms): 152 s on 4 vCPUs (Intel Xeon)."]}